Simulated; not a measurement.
{"material": "amorphous As₃₆S₃₃Se₃₁", "family": "infrared chalcogenide glasses", "design": {"base": "S", "second": "Se", "second_percent": 31, "third": "As", "third_percent": 36, "fourth": null, "fourth_percent": 0}, "nominal_atomic_percent": {"As": 36.0, "S": 33.0, "Se": 31.0}, "method": "One cell of this glass, which learned potentials quenched from the melt and DFT then relaxed. One cell's values scatter about the glass's. The melts were cooled under a load, which was chosen to bring six trial glasses near their measured densities. So fast a quench leaves more disorder than a real glass has, and the composition may really crystallise or unmix. VASP then calculated the cells in r²SCAN+rVV10 at one k-point, without spin. A cell counts as relaxed if no force is over 0.15 eV/Å. A learned potential proposes how the ions follow a strain or a field, and directions in which it slides are pinned. That can leave one cell's modulus a fifth too high. The moduli are Voigt's averages, an upper bound. Neighbours are counted within 0.4 Å of the sum of their covalent radii but not across four-membered rings, and their means are over the atoms. The mean bond length averages each kind of bond's median. The formation energy is from the elements' crystals and molecules, whose runs had their own cutoff and k-meshes, with no correction. The electrons' responses are plain r²SCAN's. The spectrum is of independent electrons on a finer mesh, with the empty bands raised by HSE06's shift. Tauc's line is fitted where α is 100,000 to 400,000 per cm. The index is at 1550 nm, from that spectrum alone. The index leaves out the defects' absorption, below the Tauc gap or under 0.25 eV in r²SCAN. A nearly gapless cell's index can be a fifth from the others'.", "check_against_measurements": {"summary": "Against measurements on chalcogenide films and glasses, this method's mean error, and its root-mean-square error in a change, were: density 3% low and 4% (32 cases, and 1 with no value); Young's modulus 14% low and 20% (32 cases); index 7% high and 11% (18 cases); dielectric constant κ 4% high and 24% (8 cases, and 2 with no value); Tauc gap 22% low and 29% (27 cases). Over amorphous materials of all sorts, they were 1% high and 2% for 50 bond lengths, and 1% high and 13% for 53 coordination numbers. Between like materials the Tauc gap did no better than predicting no change. There were too few cases to judge dielectric constant κ. No formation energy or thermal conductivity was compared.", "properties": {"density": {"bar": "met", "least_change_taken_as_resolved": "10%"}, "Young's modulus": {"bar": "missed, with an error in a change of 20%, against a bar of 13% and 44% for predicting no change", "least_change_taken_as_resolved": "22%"}, "refractive index": {"bar": "missed, with an error in a change of 11%, against a bar of 3.5% and 22% for predicting no change", "least_change_taken_as_resolved": "13%"}, "mean bond length": {"bar": "missed, with an error in a change of 2.7% among films, against a bar of 2% and 22% for predicting no change", "least_change_taken_as_resolved": "4%"}, "mean coordination number": {"bar": "missed, with an error in a change of 13% (15% among films), against a bar of 10% and 69% for predicting no change", "least_change_taken_as_resolved": "17%"}}, "failed": {"Tauc gap, between like materials": "an error in a change of 29%, against a bar of 9% and 24% for predicting no change"}}, "atoms_in_the_cell": {"As": 36, "S": 33, "Se": 31}, "density_g_per_cm3": 3.724, "youngs_modulus_gpa": 13.903, "mean_coordination": 2.36, "mean_bond_length_angstrom": 2.341, "formation_energy_ev_per_atom": -0.048, "bulk_modulus_gpa": 11.301, "shear_modulus_gpa": 5.368, "failures": [], "structure_from_the_learned_potential": {"cubic_cell_side_angstrom": 13.969, "positions_angstrom": {"As": [[4.661, 8.789, 10.961], [0.486, 1.656, 2.58], [8.374, 3.303, 8.167], [1.167, 2.868, 11.162], [0.765, 6.148, 9.85], [10.159, 7.504, 10.065], [9.966, 2.251, 12.701], [0.397, 5.42, 2.469], [13.698, 12.818, 7.969], [1.866, 4.17, 7.388], [6.715, 10.743, 7.834], [9.171, 10.659, 10.433], [9.945, 6.151, 6.486], [7.867, 9.539, 1.87], [8.343, 1.478, 1.385], [6.025, 2.902, 3.367], [10.31, 11.433, 1.022], [13.21, 2.633, 5.374], [10.627, 0.487, 8.274], [5.014, 3.164, 8.631], [13.073, 13.858, 11.185], [6.858, 7.068, 13.618], [13.78, 10.53, 10.714], [2.736, 10.592, 3.684], [3.526, 9.81, 0.42], [4.34, 5.204, 5.513], [3.537, 0.433, 2.294], [11.01, 9.406, 7.181], [7.482, 13.81, 9.688], [4.487, 1.536, 11.463], [4.074, 5.636, 11.752], [11.068, 4.691, 3.389], [0.396, 9.857, 6.046], [13.62, 9.805, 1.829], [8.002, 12.511, 2.99], [5.379, 12.989, 5.135]], "S": [[1.316, 2.698, 4.39], [5.893, 3.227, 10.739], [1.496, 8.791, 4.402], [0.061, 8.334, 0.131], [12.35, 11.549, 9.273], [10.927, 8.026, 12.143], [8.853, 13.034, 8.069], [9.117, 8.221, 6.903], [5.669, 7.643, 7.14], [3.08, 13.556, 0.208], [0.84, 12.382, 11.575], [4.796, 12.642, 2.935], [1.287, 8.647, 7.821], [8.996, 4.823, 11.29], [2.88, 7.622, 11.742], [7.799, 1.717, 13.155], [2.157, 5.764, 5.79], [2.771, 5.269, 9.169], [13.764, 0.763, 9.2], [10.137, 9.324, 1.817], [4.303, 9.243, 2.388], [7.951, 3.555, 2.307], [6.632, 2.002, 7.502], [12.554, 4.817, 5.09], [7.296, 9.6, 9.71], [12.337, 1.747, 3.498], [9.869, 4.49, 13.099], [1.541, 11.109, 1.774], [13.65, 1.659, 12.445], [2.936, 2.701, 12.593], [10.575, 1.733, 0.834], [5.344, 7.212, 5.171], [10.53, 5.268, 9.988]], "Se": [[2.295, 13.506, 6.323], [5.028, 5.617, 0.017], [4.555, 11.999, 13.739], [3.531, 1.353, 9.225], [5.863, 6.763, 10.541], [10.399, 12.67, 3.121], [5.562, 12.599, 8.847], [0.373, 4.992, 11.939], [12.192, 6.048, 1.724], [5.787, 9.302, 13.16], [1.731, 10.295, 9.224], [0.749, 3.512, 1.041], [4.053, 0.977, 5.604], [1.126, 12.807, 4.45], [12.131, 7.994, 8.844], [7.29, 7.22, 2.023], [4.625, 9.555, 7.548], [9.825, 6.621, 4.159], [4.391, 4.718, 3.174], [8.35, 12.566, 11.611], [5.234, 1.87, 1.352], [9.24, 9.415, 12.517], [12.385, 8.661, 5.343], [11.871, 13.4, 6.512], [7.547, 0.065, 4.786], [12.595, 11.412, 0.332], [13.644, 4.722, 8.199], [7.587, 10.369, 4.121], [7.81, 4.992, 6.567], [10.016, 2.25, 6.749], [1.577, 7.011, 0.991]]}}, "structure_relaxed_by_dft": {"cubic_cell_side_angstrom": 14.037, "positions_angstrom": {"As": [[4.773, 8.935, 11.006], [0.186, 1.761, 2.387], [8.337, 3.188, 8.275], [1.265, 2.89, 11.255], [0.812, 6.107, 9.776], [10.241, 7.555, 10.213], [10.171, 2.202, 12.817], [0.372, 5.626, 2.354], [13.723, 12.829, 8.025], [1.929, 4.084, 7.356], [6.777, 10.743, 7.828], [9.235, 10.774, 10.549], [9.976, 5.996, 6.545], [7.918, 9.604, 1.95], [8.396, 1.344, 1.336], [6.074, 2.856, 3.351], [10.343, 11.6, 1.121], [13.368, 2.745, 5.309], [10.632, 0.479, 8.355], [4.856, 2.93, 8.683], [13.306, 13.845, 11.27], [6.903, 7.168, 13.621], [13.945, 10.522, 10.738], [2.653, 10.774, 3.722], [3.521, 9.881, 0.467], [4.411, 5.188, 5.445], [3.559, 0.532, 2.121], [11.07, 9.305, 7.274], [7.463, 13.823, 9.745], [4.659, 1.804, 11.804], [4.156, 5.773, 11.701], [11.223, 4.902, 3.243], [0.31, 9.867, 6.057], [13.71, 9.968, 1.736], [8.017, 12.437, 3.164], [5.215, 13.033, 5.084]], "S": [[1.268, 2.758, 4.093], [5.899, 3.426, 10.655], [1.458, 8.915, 4.365], [0.097, 8.551, 14.021], [12.415, 11.579, 9.401], [11.015, 8.161, 12.269], [8.9, 13.018, 8.188], [9.207, 8.059, 7.101], [5.674, 7.6, 7.166], [3.062, 13.678, 0.071], [0.988, 12.335, 11.639], [4.719, 12.774, 2.835], [1.3, 8.677, 7.795], [9.151, 4.843, 11.603], [2.956, 7.756, 11.694], [7.944, 1.888, 13.203], [2.23, 5.704, 5.76], [2.814, 5.135, 9.176], [13.925, 0.69, 9.284], [10.208, 9.466, 1.865], [4.33, 9.416, 2.445], [8.114, 3.371, 2.43], [6.578, 1.937, 7.534], [12.615, 4.893, 5.036], [7.441, 9.626, 9.71], [12.279, 1.738, 3.632], [10.236, 4.443, 13.287], [1.586, 11.239, 1.706], [13.896, 1.593, 12.522], [2.969, 2.953, 12.777], [10.663, 1.442, 0.837], [5.382, 7.223, 5.175], [10.523, 5.293, 10.136]], "Se": [[2.144, 13.558, 6.345], [5.075, 5.678, 13.956], [4.507, 12.077, 13.689], [3.658, 1.069, 9.712], [5.978, 6.896, 10.532], [10.399, 12.759, 3.282], [5.576, 12.573, 8.842], [0.327, 5.018, 11.88], [12.314, 6.661, 1.955], [5.853, 9.395, 13.242], [1.768, 10.341, 9.166], [0.03, 3.682, 0.918], [3.922, 0.948, 5.659], [0.975, 12.902, 4.437], [12.238, 7.965, 8.979], [7.412, 7.274, 1.965], [4.685, 9.521, 7.637], [9.716, 6.54, 4.236], [4.605, 4.785, 3.077], [8.232, 12.596, 11.718], [5.372, 1.887, 1.261], [9.304, 9.531, 12.633], [12.413, 8.548, 5.423], [11.89, 13.487, 6.6], [7.447, 13.998, 4.889], [12.603, 11.616, 0.336], [13.766, 4.637, 8.155], [7.649, 10.277, 4.266], [7.791, 4.949, 6.748], [9.948, 2.179, 6.79], [1.573, 7.194, 0.882]]}}, "run_times": ["melt and quench on a learned NEP in LAMMPS, and an anneal on PET-MAD-S 1.6, 6 runs (100 atoms): 1,094 to 1,402 s each on 4 vCPUs (AMD EPYC).", "r²SCAN+rVV10 relaxation in VASP, 6 runs (100 atoms): 242 to 6,767 s each on 16 vCPUs (AMD EPYC, Intel Xeon).", "r²SCAN response to a field in VASP, with no result, 2 runs: 72 to 117 s each on 16 vCPUs (AMD EPYC).", "r²SCAN+rVV10 elastic constants in VASP, 6 runs (100 atoms): 753 to 1,141 s each on 16 vCPUs (AMD EPYC).", "HSE06 levels in VASP, 4 runs (100 atoms): 212 to 544 s each on 16 vCPUs (AMD EPYC).", "r²SCAN optical spectrum in VASP, 4 runs (100 atoms): 546 to 760 s each on 16 vCPUs (AMD EPYC, Intel Xeon).", "r²SCAN response to a field in VASP, 2 runs (100 atoms): 2,652 to 2,687 s each on 16 vCPUs (AMD EPYC).", "r²SCAN+rVV10 force constants in VASP, 2 runs (100 atoms): 648 to 940 s each on 16 vCPUs (AMD EPYC)."]}